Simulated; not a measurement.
{"formula": "C10H9BrCuNS", "space_group": "P-1", "property": "relaxed structure and formation energy", "method": {"name": "r²SCAN+rVV10", "program": "dft", "known_error": "On molecular and organic crystals with hydrogen in our tests, none with a Hubbard U, it put 14 formation energies 0.1 eV per atom below their measured enthalpies, and made volumes 5% too small, on average. Its competing phases and elements may have used any of our builds. Put on one zero, their energies agreed within 0.13 meV per atom in nine of ten, but about one magnetic run in fifty ended in another state."}, "notes": ["The hull is built from a list of measured and predicted phases of these elements, in the same method. Most of those were relaxed by a learned potential and then loosely by DFT, which in a few left the potential's cell as it was.", "In our tests the cohesive energies of 22 transition metals missed by 0.4 eV per atom on average, and a compound carries its elements' errors in proportion.", "The formation energy leaves out zero-point energy, which matters with so much hydrogen.", "The cohesive energy is relative to free atoms, and not to free molecules.", "An organic compound can lie far above the hull and still keep, since its bonds change only over high barriers.", "The groups are judged by their atoms' distances, and leave out bonds to metals.", "A label such as H1 counts that element's sites, in the structure's order.", "Our list of phases has no other structure of this formula, so none was compared.", "r²SCAN binds monovalent Cu in halides too weakly against divalent Cu and the metal, by 0.3 to 0.5 eV for each Cu atom in our tests against measurement. So it makes the real CuCl, CuBr and CuI unstable, and halides with less Cu too stable.", "r²SCAN+rVV10 puts Cu's and Ag's filled d levels too high, so such a compound's gap is typically 0.6 to 1.1 eV too narrow, and can close."], "structure": {"cell": {"a": 7.515, "b": 7.844, "c": 9.336, "alpha": 94.02, "beta": 96.01, "gamma": 110.15}, "sites": [["N", "2i", 0.1444, 0.4594, 0.3297], ["H", "2i", -0.014, 0.4244, 0.1286], ["H", "2i", 0.0132, 0.6287, 0.236], ["H", "2i", 0.2264, 0.833, 0.4133], ["H", "2i", 0.2432, 0.9026, 0.1703], ["H", "2i", 0.3328, 0.5574, 0.0859], ["H", "2i", 0.3776, 0.9787, 0.6601], ["H", "2i", 0.4054, 0.47, 0.784], ["H", "2i", 0.4426, 0.8874, 0.0755], ["H", "2i", 0.4708, 0.7999, 0.8428], ["Cu", "2i", 0.0312, 0.1085, 0.1629], ["C", "2i", 0.0879, 0.5389, 0.2022], ["C", "2i", 0.1256, 0.2822, 0.3235], ["C", "2i", 0.2301, 0.568, 0.4605], ["C", "2i", 0.2582, 0.6398, 0.1326], ["C", "2i", 0.265, 0.7538, 0.4932], ["C", "2i", 0.2807, 0.4669, 0.565], ["C", "2i", 0.3176, 0.8187, 0.1258], ["C", "2i", 0.3505, 0.8347, 0.6319], ["C", "2i", 0.3681, 0.5492, 0.7035], ["C", "2i", 0.402, 0.7339, 0.7356], ["S", "2i", 0.2142, 0.2408, 0.4898], ["Br", "2i", 0.1996, 0.1737, 0.938]], "relaxed_in": "r²SCAN+rVV10", "before_relaxation": {"source": "a measured one from the Crystallography Open Database", "space_group": "P-1", "cell": {"a": 7.824, "b": 8.012, "c": 9.514, "alpha": 94.76, "beta": 95.87, "gamma": 110.66}, "sites": [["N", "2i", 0.1459, 0.4543, 0.3288], ["H", "2i", 0.0112, 0.4343, 0.1312], ["H", "2i", 0.0309, 0.6101, 0.2283], ["H", "2i", 0.2377, 0.8127, 0.4209], ["H", "2i", 0.2386, 0.8658, 0.1423], ["H", "2i", 0.3361, 0.5717, 0.1111], ["H", "2i", 0.3809, 0.9522, 0.6487], ["H", "2i", 0.3894, 0.4851, 0.7672], ["H", "2i", 0.4161, 0.8532, 0.0766], ["H", "2i", 0.456, 0.7889, 0.817], ["Cu", "2i", 0.0149, 0.0962, 0.1691], ["C", "2i", 0.0947, 0.5308, 0.2015], ["C", "2i", 0.1208, 0.2807, 0.3238], ["C", "2i", 0.2317, 0.565, 0.4583], ["C", "2i", 0.2611, 0.6331, 0.138], ["C", "2i", 0.2687, 0.7476, 0.4891], ["C", "2i", 0.2731, 0.4653, 0.5611], ["C", "2i", 0.3098, 0.7995, 0.117], ["C", "2i", 0.3535, 0.8297, 0.6251], ["C", "2i", 0.3595, 0.5497, 0.6981], ["C", "2i", 0.3981, 0.7304, 0.7269], ["S", "2i", 0.2035, 0.2421, 0.4882], ["Br", "2i", 0.2004, 0.1765, 0.9358]]}}, "values": {"formation_energy_eV_per_atom": 0.012, "energy_above_hull_meV_per_atom": 264, "cohesive_energy_eV_per_atom": 4.84, "band_gap_eV": 2.11, "gap_is_direct": false, "least_direct_gap_eV": 2.14, "density_g_per_cm3": 2.07, "volume_Å3_per_atom": 11.1, "magnetic_order": "none", "covalent_groups_of_non_metals_per_formula_unit": {"C10H9NS": 1}, "dimensions_of_bonding": 0, "is_polar": false, "nearest_neighbours_Å": {"H–C": 1.08, "C–C": 1.33, "N–C": 1.34, "C–S": 1.72, "Cu–C": 1.85, "Cu–Br": 2.35}, "neighbours": {"N": "3 C (1 at 1.34, 1 at 1.39 and 1 at 1.47 Å)", "H1, H2, H3, H4, H5, H6, H7, H8 and H9": "1 C at 1.08 to 1.09 Å", "Cu": "1 C at 1.85 Å and 2 Br at 2.35 and 2.56 Å [CuCBr₂, flat, with angles of 96, 117 and 147°]", "C1": "2 H at 1.09 Å (108° apart), 1 N at 1.47 Å and 1 C at 1.50 Å (N–C–C 111°)", "C2": "1 N at 1.34 Å, 1 S at 1.72 Å and 1 Cu at 1.85 Å", "C3": "2 C at 1.39 and 1.40 Å and 1 N at 1.39 Å", "C4": "1 H at 1.09 Å and 2 C at 1.33 and 1.50 Å (C–C–C 123°)", "C5, C8, C9 and C10": "1 H at 1.08 Å and 2 C at 1.39 to 1.40 Å (C–C–C 118 to 121°)", "C6": "2 C at 1.39 and 1.40 Å (121° apart) and 1 S at 1.74 Å", "C7": "2 H at 1.08 and 1.09 Å (117° apart) and 1 C at 1.33 Å", "S": "2 C at 1.72 and 1.74 Å (94° apart)", "Br": "2 Cu at 2.35 and 2.56 Å (84° apart)"}, "shortest_distances_of_other_pairs_Å": {"Cu–Cu": 3.29}, "lowest_mixture_of_other_formulas": [{"formula": "C", "share_of_atoms": 0.38}, {"formula": "CH4", "space_group": "I-43m", "share_of_atoms": 0.272, "formation_energy_eV_per_atom": -0.258, "structure_is_from": "the Materials Project"}, {"formula": "NH4Br", "space_group": "P-43m", "share_of_atoms": 0.261, "formation_energy_eV_per_atom": -0.6, "structure_is_from": "the Materials Project"}, {"formula": "CuS", "space_group": "R-3m", "share_of_atoms": 0.087, "formation_energy_eV_per_atom": -0.291, "structure_is_from": "our own calculations"}], "energy_above_that_mixture_meV_per_atom": 264}, "measured": ["Measured at an unlisted temperature: a = 7.824 Å, b = 8.012 Å, c = 9.514 Å, α = 94.76°, β = 95.87° and γ = 110.66° (Han et al., Dalton transactions, 2014; COD 7028607). The relaxed volume is 7.3% smaller. In the measured cell, the relaxed fractional coordinates put every atom but H within 0.16 Å of its measured place, and every H within 0.37 Å. A measured place of H is often rough, above all where it was found with X-rays, which hardly see H and put it too near the atom that it is bonded to.", "Measured: volume 11.97 Å³/atom (293 K, diffraction)."], "notes_on_the_results": {"notes": ["DFT reaches this structure both by itself and after a learned potential has taken the relaxation's first steps. No distortion of lower symmetry was looked for, except any that an order of spins or orbitals brings, so the crystal may be unstable against one.", "Its volume ends 7% smaller than in the measured structure from which it began. The calculation leaves out thermal and zero-point expansion.", "The strongest bonds, judged by their lengths, form separate Cu₂C₂₀N₂H₁₈S₂Br₂ groups, and the shortest contact between those is H–H at 2.28 Å. Between atoms other than H it is C–C at 3.43 Å.", "The formation energy is relative to N₂ molecules, H₂ molecules, fcc Cu, graphite, orthorhombic S₈ and solid Br₂.", "The CuS in the mixture lies 8 meV per atom below a measured form, which is in space group P6_3/mmc (COD 9009723).", "No moments survive from a start with parallel spins.", "The band gap is indirect, from the zone-boundary point k = (0.5, 0, −0.5) to the zone-boundary point k = (0, 0.5, −0.5). The least direct gap lies at the zone-boundary point k = (0, 0.5, −0.5). Here k is in the reciprocal axes of the conventional cell."]}, "run_times": {"relaxation_and_ground_state": ["The learned potential PET-MAD, first guess at the structure, which DFT may not use (46 atoms): 27 s on 4 vCPUs (AMD EPYC).", "r²SCAN+rVV10 single point, 2 runs (46 atoms, 18 k-points, spin-polarised): 11 to 12 s each on 16 vCPUs (AMD EPYC).", "r²SCAN+rVV10 relaxation, 3 runs (46 atoms): from 14 s (80 k-points, 2 steps) to 36 s (18 k-points, 16 steps) on 16 vCPUs (AMD EPYC), summing to 79 s.", "r²SCAN+rVV10 single point with band energies, 3 runs (46 atoms, 3×3×3 k-mesh): from 10 s (bands at 15 k-points) to 21 s (bands at 107 k-points) on 16 vCPUs (AMD EPYC), summing to 44 s.", "Together these used 41 vCPU-minutes."]}}